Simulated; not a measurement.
{"formula": "Mg5TeSe4", "space_group": "P3m1", "property": "electric field gradients and quadrupole couplings", "method": {"name": "r²SCAN+rVV10", "program": "dft", "known_error": "In our tests on 74 crystals, 83 quadrupole couplings of various elements lay typically 10% from the measured ones, and within 25% four times in five, though small ones can be far off."}, "notes": ["The gradients are for atoms at rest. Vzz is the tensor's principal value of largest size. A coupling is the size of eQVzz/h, for the isotope's tabulated quadrupole moment Q (Stone, IAEA, INDC(NDS)-0833, 2021). A site's number counts its element's sites in the structure's order.", "Spin–orbit coupling is left out, which can move the gradients at and beside Te. In our tests it moved some heavy elements' by next to nothing, and Bi's in Bi₂Se₃ by over half.", "The remaining notes are on the crystal's structure and ground state.", "The gap in r²SCAN+rVV10 is typically 20 to 30% too narrow, by our tests.", "With spin–orbit coupling a gap in r²SCAN+rVV10 is usually too narrow, so it needn't be nearer the real one than the gap without."], "structure": {"cell": {"a": 4.278, "c": 34.591}, "sites": [["Mg", "1a", 0, 0, 0], ["Mg", "1a", 0, 0, 0.1933], ["Mg", "1a", 0, 0, 0.3869], ["Mg", "1a", 0, 0, 0.5804], ["Mg", "1a", 0, 0, 0.7903], ["Mg", "1b", "1/3", "2/3", 0.0966], ["Mg", "1b", "1/3", "2/3", 0.2901], ["Mg", "1b", "1/3", "2/3", 0.4836], ["Mg", "1b", "1/3", "2/3", 0.6771], ["Mg", "1b", "1/3", "2/3", 0.8869], ["Te", "1a", 0, 0, 0.7096], ["Te", "1a", 0, 0, 0.9193], ["Se", "1a", 0, 0, 0.119], ["Se", "1a", 0, 0, 0.3125], ["Se", "1a", 0, 0, 0.506], ["Se", "1b", "1/3", "2/3", 0.0222], ["Se", "1b", "1/3", "2/3", 0.2157], ["Se", "1b", "1/3", "2/3", 0.4093], ["Se", "1b", "1/3", "2/3", 0.6028], ["Se", "1b", "1/3", "2/3", 0.8125]], "relaxed_in": "r²SCAN+rVV10", "starting_structure": "a calculated one from the Alexandria database"}, "values": {"sites": {"Mg1": {"Vzz_1e21_V_per_m2": 0.46, "asymmetry": 0.0, "Vzz_axis": "along c (towards a neighbouring Te)", "isotope": "25Mg", "quadrupole_coupling_size_MHz": 2.23, "highest_NQR_line_MHz": 0.669}, "Mg2": {"Vzz_1e21_V_per_m2": 0.035, "asymmetry": 0.0, "Vzz_axis": "along c (towards a neighbouring Se)", "isotope": "25Mg", "quadrupole_coupling_size_MHz": 0.17, "highest_NQR_line_MHz": 0.051}, "Mg3": {"Vzz_1e21_V_per_m2": 0.034, "asymmetry": 0.0, "Vzz_axis": "along c (towards a neighbouring Se)", "isotope": "25Mg", "quadrupole_coupling_size_MHz": 0.164, "highest_NQR_line_MHz": 0.049}, "Mg4": {"Vzz_1e21_V_per_m2": 0.024, "asymmetry": 0.0, "Vzz_axis": "along c (towards a neighbouring Se)", "isotope": "25Mg", "quadrupole_coupling_size_MHz": 0.117, "highest_NQR_line_MHz": 0.035}, "Mg5": {"Vzz_1e21_V_per_m2": 0.45, "asymmetry": 0.0, "Vzz_axis": "along c (towards a neighbouring Te)", "isotope": "25Mg", "quadrupole_coupling_size_MHz": 2.18, "highest_NQR_line_MHz": 0.654}, "Mg6": {"Vzz_1e21_V_per_m2": 0.019, "asymmetry": 0.0, "Vzz_axis": "along c (towards a neighbouring Se)", "isotope": "25Mg", "quadrupole_coupling_size_MHz": 0.092, "highest_NQR_line_MHz": 0.028}, "Mg7": {"Vzz_1e21_V_per_m2": 0.034, "asymmetry": 0.0, "Vzz_axis": "along c (towards a neighbouring Se)", "isotope": "25Mg", "quadrupole_coupling_size_MHz": 0.165, "highest_NQR_line_MHz": 0.05}, "Mg8": {"Vzz_1e21_V_per_m2": 0.035, "asymmetry": 0.0, "Vzz_axis": "along c (towards a neighbouring Se)", "isotope": "25Mg", "quadrupole_coupling_size_MHz": 0.168, "highest_NQR_line_MHz": 0.05}, "Mg9": {"Vzz_1e21_V_per_m2": -0.192, "asymmetry": 0.0, "Vzz_axis": "along c (towards a neighbouring Se)", "isotope": "25Mg", "quadrupole_coupling_size_MHz": 0.923, "highest_NQR_line_MHz": 0.277}, "Mg10": {"Vzz_1e21_V_per_m2": -0.21, "asymmetry": 0.0, "Vzz_axis": "along c (towards a neighbouring Se)", "isotope": "25Mg", "quadrupole_coupling_size_MHz": 0.993, "highest_NQR_line_MHz": 0.298}, "Te1": {"Vzz_1e21_V_per_m2": 10.3, "asymmetry": 0.0}, "Te2": {"Vzz_1e21_V_per_m2": 10.3, "asymmetry": 0.0}, "Se1": {"Vzz_1e21_V_per_m2": -1.45, "asymmetry": 0.0}, "Se2": {"Vzz_1e21_V_per_m2": -1.47, "asymmetry": 0.0}, "Se3": {"Vzz_1e21_V_per_m2": -1.47, "asymmetry": 0.0}, "Se4": {"Vzz_1e21_V_per_m2": -1.94, "asymmetry": 0.0}, "Se5": {"Vzz_1e21_V_per_m2": -1.48, "asymmetry": 0.0}, "Se6": {"Vzz_1e21_V_per_m2": -1.47, "asymmetry": 0.0}, "Se7": {"Vzz_1e21_V_per_m2": -1.4, "asymmetry": 0.0}, "Se8": {"Vzz_1e21_V_per_m2": -1.85, "asymmetry": 0.0}}}, "ground_state": {"method": "r²SCAN+rVV10", "program": "dft", "energy_above_hull_meV_per_atom": 31, "magnetic_order": "none"}, "run_times": {"this_property": ["r²SCAN+rVV10 single point with electric field gradients (20 atoms, 144 k-points): 25 s on 16 vCPUs (AMD EPYC)."]}}